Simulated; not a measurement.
{"material": "amorphous As₂₁Ge₁₅Te₆₄", "nominal_atomic_percent": {"As": 21.0, "Ge": 15.0, "Te": 64.0}, "how_its_cells_were_made": "A learned potential (a NEP) cooled 6 melts of about 100 atoms (starting temperature 1200 K) at 0.7 K/ps, under 0.3 GPa, and another, PET-MAD, annealed them. VASP, in r²SCAN+rVV10 without spin, then relaxed each glass's atoms and volume at 0 K. The melts were cooled under a load, which was chosen to bring six trial glasses near their measured densities. So fast a quench leaves more disorder than a real glass has, and the composition may really crystallise or unmix.", "cells": 6, "density": {"method": "The volume that VASP's r²SCAN+rVV10 gave after the learned potential's quench.", "known_error": "It was about 4% under the measured density in 32 chalcogenide glasses and films.", "g_per_cm3": 5.36}, "thermal_conductivity": {"method": "Calculated by the harmonic theory of Allen and Feldman, in r²SCAN+rVV10 without spin, by our plane-wave PAW DFT code. That relaxed each cell's atoms again at its volume, to 0.003 eV/Å, and found its force constants by perturbation theory, at 300 eV and Γ. They were interpolated to 4×4×4 wavevectors, with the long-ranged forces of the Born charges. Those forces are left out in cells 2, 4 and 5, and the levels there are smeared by 0.05 eV. A mode's diffusivity sums its couplings to the others by the heat flux, and we gave that sum's delta function a Gaussian's standard deviation of 0.28 to 0.31 meV, which is four spacings of the lower half of the modes. The modes have Bose–Einstein statistics, and the structure is frozen at every temperature. Anharmonicity, the long free paths of sound waves, any electrons' heat and a film's interfaces are left out.", "known_error": "It usually reads low, and it failed its check on changes. For about 35 chalcogenide glasses and films at room temperature, it gave a median of about 0.75 of the measured value, and 0.6 to 1.15 for eight in ten. Most bulk selenides read about 0.7, as did Ge₂Sb₂Te₅, the best-measured film, while one laboratory's films and two Te-rich glasses mostly read high. It followed the changes among bulk Ge–Ga–Se glasses, but among like tellurides it did worse than assuming none. Other temperatures are unchecked, and many such glasses soften or crystallise below 600 K.", "numerical_tests": "In tests on about ten chalcogenide cells, another k-point moved the value at 300 K by up to 4%, and the recommended 500 eV by about 1% at most. Leaving out the Born charges' forces lowered it by 2 to 6%. VASP's force constants, with our own sum, gave 7% more in one cell. Twice the atoms moved GeSe₂'s by −1 ± 3%.", "cautions": ["Some of these results are doubtful; see the notes after them."], "at_300_k_w_per_m_k": 0.13, "its_standard_error_over_the_cells": 0.004, "by_cell_at_300_k_w_per_m_k": {"1": 0.131, "2": 0.119, "3": 0.136, "4": 0.148, "5": 0.126, "6": 0.122}, "thermal_diffusivity_at_300_k_mm2_per_s": 0.109, "by_temperature_w_per_m_k": {"100 K": 0.123, "150 K": 0.127, "200 K": 0.129, "250 K": 0.13, "300 K": 0.13, "400 K": 0.131, "500 K": 0.131, "600 K": 0.131}, "notes_on_the_results": {"cautions": ["In cell 5, some interpolated modes away from Γ are imaginary, and are left out.", "In cell 4, halving or doubling the Gaussian changes the value at 300 K by 11%.", "In cell 4, halving or doubling the Gaussian changes the value at 100 K by 12%.", "Cell 5: Its response to a field was very uneven, or off by over 10% by the program's estimate, so it was run again without the field."]}}, "minimum_thermal_conductivity": {"method": "Cahill and Pohl's formula, for comparison, with the speeds of sound from Voigt's averages of VASP's r²SCAN+rVV10 elastic constants. For those a learned potential proposed how the ions follow a strain.", "known_error": "It reads high. For about 35 chalcogenides, the value at 300 K was a median 1.3 times the measured one, and 1.1 to 2.1 for eight in ten. Such cells' Young's moduli average about 14% under the measured ones, so the speeds are probably a little low.", "longitudinal_and_transverse_speeds_km_per_s": [2.22, 1.22], "at_300_k_w_per_m_k": 0.25, "at_high_temperature_w_per_m_k": 0.25}, "thermodynamics": {"method": "Our harmonic sums over the same r²SCAN+rVV10 modes of our DFT code, at constant volume.", "known_error": "They weren't checked against measurements. They leave out anharmonicity, expansion, the glass transition and the configurational entropy.", "heat_capacity_j_per_g_k": {"100 K": 0.181, "150 K": 0.204, "200 K": 0.215, "250 K": 0.22, "300 K": 0.223, "400 K": 0.226, "500 K": 0.228, "600 K": 0.228}, "vibrational_entropy_at_300_k_j_per_k_and_mole_of_atoms": 46.9, "zero_point_energy_mev_per_atom": 20.7}, "vibrations": {"method": "Our sums over the same harmonic r²SCAN+rVV10 modes and Allen–Feldman diffusivities of our DFT code, with the cells pooled. A participation ratio is 1 where all atoms share a mode's energy equally.", "known_error": "They weren't checked against measurements. In four cells of various glasses, VASP's wavenumbers agreed within about 5 cm⁻¹ (root mean square). So small a cell describes the lowest band poorly, and overstates a localised mode's participation ratio.", "columns": ["per cent of the modes", "their mean diffusivity in mm²/s", "per cent of the conductivity at 300 K", "their mean participation ratio at Γ", "per cent of the infrared intensity at Γ, by the Born charges of cells 1, 3 and 6"], "by_wavenumber_per_cm": {"0 to 20": [3.4, 0.477, 15.4, 0.36, 0.6], "20 to 40": [11.6, 0.259, 28.4, 0.44, 3.8], "40 to 60": [15.1, 0.178, 25.3, 0.44, 7.1], "60 to 80": [14.9, 0.122, 17.1, 0.43, 11.2], "80 to 100": [10.0, 0.075, 7.0, 0.34, 9.3], "100 to 120": [5.0, 0.033, 1.5, 0.16, 9.4], "120 to 140": [5.0, 0.02, 0.9, 0.11, 10.3], "140 to 160": [5.1, 0.016, 0.7, 0.1, 7.6], "160 to 180": [6.2, 0.013, 0.7, 0.09, 8.3], "180 to 200": [7.5, 0.015, 1.0, 0.1, 10.0], "200 to 220": [8.0, 0.017, 1.2, 0.1, 12.4], "220 to 240": [5.7, 0.013, 0.6, 0.08, 7.7], "240 to 260": [2.0, 0.006, 0.1, 0.05, 1.9], "260 to 280": [0.4, 0.0, 0.0, 0.03, 0.4]}}, "dielectric_response": {"method": "Perturbation theory in r²SCAN+rVV10 by our DFT code, on one shifted k-point, with the ions' part from the harmonic modes at Γ. One soft mode can dominate that part in a cell, so these are medians over cells 1, 3 and 6.", "known_error": "These weren't checked against measurements, and defect levels in a quenched cell's gap can inflate them. In 99 chalcogenide cells the electronic constant was a median 6% above that of a method in VASP, and the static one 9%. In cells 1, 3 and 6, the program warned that the k-points may be too few for this response.", "electronic_dielectric_constant": 15.4, "static_dielectric_constant": 24.3, "mean_born_charges_e": {"As": 0.82, "Ge": 2.17, "Te": -0.75}}, "run_times": ["r²SCAN+rVV10 relaxation, perturbation theory with a field and Allen–Feldman sums in our DFT code, 4 runs (97 to 103 atoms): 1,152 to 3,605 s each on 16 vCPUs (AMD EPYC).", "r²SCAN+rVV10 relaxation, perturbation theory and Allen–Feldman sums in our DFT code, 3 runs (97 to 103 atoms): 990 to 3,160 s each on 16 vCPUs (AMD EPYC)."]}